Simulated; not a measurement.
{"formula": "CaCeN2", "space_group": "I4_1/amd", "property": "orbital make-up of the electronic states", "method": {"name": "r²SCAN, with Löwdin's projections of the states", "program": "our DFT code", "known_error": "In our tests on 61 crystals, our DFT code and VASP agreed within 0.05 eV on a centre and 1 point on a share nine times in ten, but another choice of orbitals often changes a share by 10 to 60% of itself, and typically moves a centre by 0.1 eV, or by 0.3 for an early metal's d and 0.7 for a metal's p."}, "notes": ["Our DFT code projects the states on free atoms' orbitals, made orthogonal by Löwdin's method, and our own script averages over energy, so counts and shares are approximate.", "A shell's centre is the mean energy of the middle 80% of its filled states, over all its element's atoms, and its marks are the means around their 10% and 90% points. Its count includes its share of the bonds, so a formally empty shell has one too.", "What a shell has below the lowest energy that is counted, as in the 2s bands of N, O and F, is left out, so its count can be short.", "Energies are from the valence-band top, and states are counted down to −12 eV. A shell may have gaps between its marks, so its centre is a mean and needn't be a level. Weight in a distant band can pull a mark far out, and the centre too.", "The shares of the highest filled and the lowest empty state are means over any states that are degenerate with them. Those within 0.3 eV can differ, since a flatter band nearby can outweigh that state.", "The rest of the states lies in shells that aren't named, such as most elements' outer s, or in no orbital, as between the atoms. Most metals' empty p shells aren't projected on, so their neighbours' counts and shares take in part of that weight.", "The empty d shell of Ca is projected on for the shares, and not for the counts.", "The d shells of Ca and Ce are wide enough to take in part of the neighbours' states, so their weight in the filled states can be too high.", "These states are calculated without spin–orbit coupling, which would split Ce 4f.", "The remaining notes are on the crystal's structure and ground state.", "The gap in r²SCAN is typically 20 to 30% too narrow, by our tests."], "structure": {"origin_choice": 2, "cell": {"a": 4.967, "c": 10.132}, "sites": [["Ca", "4a", 0, 0.75, 0.125], ["Ce", "4b", 0, 0.25, 0.375], ["N", "8e", 0, 0.25, 0.1453]], "relaxed_in": "r²SCAN", "starting_structure": "a calculated one from the Alexandria database"}, "values": {"filled_shells": {"Ce 5d": {"electrons_per_atom": 1.9, "centre_eV": -1.79, "lower_mark_eV": -6.4, "upper_mark_eV": -0.7}, "Ce 4f": {"electrons_per_atom": 0.9, "centre_eV": -0.71, "lower_mark_eV": -1.8, "upper_mark_eV": -0.2}, "N 2p": {"electrons_per_atom": 4.2, "centre_eV": -1.19, "lower_mark_eV": -2.3, "upper_mark_eV": -0.3}}, "shares_within_0.3_eV_of_the_valence_band_top_percent": {"N 2p": 68, "Ce 4f": 16, "Ca 3d": 6, "Ce 5d": 3, "the rest": 7}, "shares_within_0.3_eV_of_the_conduction_band_bottom_percent": {"Ce 4f": 91, "Ce 5d": 5, "Ca 3d": 4, "N 2p": 1}, "shares_of_the_highest_filled_state_percent": {"N 2p": 67, "Ce 4f": 22, "Ca 3d": 4, "Ce 5d": 1, "the rest": 6}, "shares_of_the_lowest_empty_state_percent": {"Ce 4f": 83, "Ca 3d": 9, "Ce 5d": 7, "N 2p": 1}}, "ground_state": {"method": "r²SCAN", "program": "our DFT code", "energy_above_hull_meV_per_atom": 0, "magnetic_order": "none"}, "run_times": {"this_property": ["Our DFT code, r²SCAN single point with density of states, 2 runs (8 atoms, 6×6×6 k-mesh, 13×13×13 k-mesh for the density of states): 12 to 14 s each on 16 vCPUs (Intel Xeon).", "Of these, the runs added for the analysis of the shells (methods run: r²SCAN) used 3.2 vCPU-minutes.", "Of these, the runs added for the analysis of the band edges (methods run: r²SCAN) used 3.7 vCPU-minutes.", "A calculation may also rest on runs that weren't added for it."]}}